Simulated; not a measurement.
{"material": "amorphous SiO₂/largely crystalline HfO₂ with an oxide layer of 50% Ge and 50% Zr", "family": "dipole layers between amorphous silica and largely crystalline hafnia", "design": {"dopant": "Ge", "codopant": "Zr", "share": 50}, "added_cations_1e14_per_cm2": {"Ge": 3.63, "Zr": 3.63}, "method": "Learned potentials made this structure. NEP89 quenched the two films, and PET-MAD relaxed them, and then, with every mass set to 25 u, melted the middle of the stack at 5000 K, held it at 3200 K for 4.5 ps, cooled it to 1400 K in 9 ps and then to 100 K, and relaxed it. r²SCAN at 500 eV (PAW, Γ point, dipole correction) then relaxed it for up to 12 steps, towards 0.12 eV/Å. Atoms tagged 0 stayed where the potentials put them, and those tagged 2 moved as one body. The undoped stacks' and crystalline oxides' values were calculated beforehand in the DFT code, with the same PAW files. A threshold shift is the vacuum step of a blank, which is the same stack with a layer of HfO₂, less this stack's.", "check_against_measurements": "This method missed its check: for six elements, differences between mean shifts were 0.32 V off, where 0.25 was allowed and predicting no change gives 0.44. That supports a large change's direction, and not its size. The other quantities are unchecked. No measured shift was compared for Ge. No measured shift was compared for Zr.", "limits": "There is no silicon channel, gate metal or fixed charge, and the layer was put at the interface by hand. The potentials have no explicit long-range electrostatics. PET-MAD's energies favour large dipoles more than r²SCAN's do, so it probably exaggerates differences between layers. The slab's free faces can set its gap. The melt's height is fixed by an assumed volume for each oxide, which the added thickness mostly repeats.", "note": "This is one small glass. Its step scatters from glass to glass by 0.6 to 1.2 V, depending on the layer, so only the mean of many is a prediction. A state's shares are as the DFT code divides it among the atoms, and another division would give other shares.", "zero_of_the_shifts": "The blank only adds HfO₂ to HfO₂, which should shift nothing, yet its vacuum step lies 0.26 ± 0.05 V from that of the stack with no layer, for an unknown cause. So the zero of these shifts is unsure by about that much, and those from the blank were mostly more negative than the measured ones. This layer's mean shift is negative from the blank and positive from the stack with no layer, so the calculation doesn't show which way it moves a threshold.", "threshold_shift_of_all_cells_V": {"mean": -0.046, "standard_error": 0.062, "cells": 127, "mean_from_the_stack_with_no_layer": 0.218}, "r2SCAN": {"vacuum_step_hafnia_less_silica_eV": -1.805, "slab_gap_eV": 3.297, "highest_filled_state_shares": {"O": 0.96, "Si": 0.02, "Hf": 0.0, "Ge": 0.0, "Zr": 0.01}, "lowest_empty_state_shares": {"O": 0.51, "Si": 0.01, "Hf": 0.08, "Ge": 0.35, "Zr": 0.05}, "threshold_shift_V": 0.256, "largest_force_left_eV_per_angstrom": 0.071, "dopants": {"Ge": {"effective_coordination_number": 3.94, "oxygen_bond_angstrom": 1.756, "share_of_its_oxygens_on_Si": 0.14, "share_of_its_oxygens_on_Hf": 0.57}, "Zr": {"effective_coordination_number": 5.09, "oxygen_bond_angstrom": 2.059, "share_of_its_oxygens_on_Si": 0.48, "share_of_its_oxygens_on_Hf": 0.43}}, "Si_O_Si_bridges": 41, "oxygens_on_one_Si": 14, "O_O_bonds": 0}, "structure_from_the_learned_potentials": {"cell_angstrom": [10.5, 10.5, 29.0], "elements": "O O Si O O O O O O O Si O O O Si Si O O Si Si O O Si Si O O Si O Si Si O Si Si Si Si Si O Si Si O Si O Si O O O O O Si O O O O O O Si O O O O O O O Si O O Si O O O O O Hf O O Hf O O O O O Hf Hf Hf O Hf O O O O Hf O O O Hf O O Hf Hf O O O O O O O Hf O O O Hf Hf Hf O O O O O O O O Hf O O O Hf Hf Hf O Hf O Hf O O Hf O O O O Hf Hf Hf O O O Ge O Ge O Ge O O Zr Zr O Ge O O O O O O Zr O O Zr O O", "tags": "010111010010110100001001011111000111000000000101000011110111110111111000211212212211112222212211112211211212211121122121221121121222211211221221111111111111111111111111", "positions_angstrom": [[8.918, 8.432, 8.258], [4.585, 2.532, 12.799], [9.775, 1.052, 7.025], [7.729, 10.006, 10.013], [9.952, 8.604, 10.601], [5.703, 0.799, 11.172], [4.837, 8.443, 7.856], [3.46, 7.552, 18.299], [6.283, 1.078, 8.472], [0.777, 1.049, 6.437], [9.603, 9.458, 14.447], [5.702, 6.305, 5.428], [0.566, 0.452, 10.988], [5.106, 6.659, 9.888], [7.134, 6.383, 6.3], [0.262, 9.521, 11.658], [3.78, 4.45, 5.173], [2.109, 9.531, 5.313], [1.842, 8.138, 6.154], [5.511, 2.351, 7.827], [8.567, 8.237, 14.759], [2.535, 3.349, 7.127], [4.111, 5.93, 5.824], [8.763, 3.348, 10.249], [6.579, 3.515, 7.604], [7.157, 5.994, 14.932], [0.458, 1.492, 9.796], [2.724, 6.363, 11.212], [8.622, 6.594, 14.682], [8.539, 8.613, 9.813], [4.159, 5.885, 7.448], [8.142, 3.76, 7.326], [2.794, 3.078, 8.696], [3.438, 3.443, 13.457], [2.004, 4.935, 11.125], [9.673, 4.799, 12.485], [8.94, 2.442, 6.725], [2.239, 0.499, 6.011], [9.228, 8.556, 6.668], [8.087, 7.658, 5.898], [5.133, 6.892, 8.291], [8.111, 5.044, 6.301], [3.501, 2.99, 5.862], [4.367, 2.756, 8.895], [4.866, 2.257, 6.352], [10.278, 2.809, 10.432], [2.849, 6.98, 5.505], [6.075, 6.249, 12.379], [3.508, 9.333, 8.186], [3.264, 0.193, 7.292], [6.653, 6.576, 7.843], [2.259, 8.384, 7.723], [7.609, 7.445, 10.45], [0.454, 5.152, 11.579], [2.508, 3.86, 12.23], [5.445, 1.188, 12.72], [0.204, 7.961, 6.211], [2.29, 4.313, 9.641], [7.735, 2.122, 10.377], [5.371, 8.578, 11.506], [4.567, 0.089, 13.546], [6.891, 1.529, 13.429], [8.663, 4.085, 8.837], [6.835, 0.833, 10.004], [3.344, 9.44, 9.773], [8.478, 4.351, 11.477], [6.133, 7.228, 11.094], [1.902, 1.815, 9.18], [1.494, 2.672, 19.913], [9.102, 10.183, 6.416], [2.8, 1.732, 5.08], [9.939, 0.973, 8.645], [10.356, 8.036, 23.493], [5.281, 10.422, 19.974], [8.224, 3.269, 15.895], [6.856, 2.788, 23.496], [8.754, 7.949, 19.759], [1.609, 4.082, 23.868], [3.356, 1.313, 22.106], [5.242, 7.836, 20.036], [10.354, 9.288, 21.91], [3.356, 2.787, 23.494], [6.894, 3.8, 19.891], [1.598, 1.115, 18.535], [3.226, 2.462, 18.0], [10.451, 8.967, 19.819], [8.606, 1.643, 23.92], [3.356, 6.564, 22.108], [6.857, 6.563, 22.108], [8.604, 9.332, 23.868], [8.606, 5.451, 22.395], [5.059, 2.659, 19.861], [10.357, 6.566, 22.104], [1.605, 1.641, 23.918], [3.548, 4.2, 16.217], [10.364, 5.324, 18.331], [8.624, 2.593, 20.065], [10.24, 3.931, 19.837], [3.356, 8.037, 23.495], [5.105, 1.641, 23.919], [1.61, 7.807, 20.038], [8.446, 10.477, 20.29], [10.355, 1.314, 22.107], [6.753, 4.835, 18.038], [5.84, 8.55, 15.188], [5.106, 6.891, 23.92], [8.696, 1.15, 18.661], [6.855, 9.287, 21.911], [10.355, 4.038, 21.913], [7.577, 10.02, 17.913], [7.021, 8.902, 19.762], [10.315, 4.375, 16.615], [6.857, 8.036, 23.495], [3.413, 5.024, 18.309], [0.918, 8.225, 17.606], [5.102, 4.082, 23.868], [8.602, 4.083, 23.87], [3.167, 9.079, 15.891], [6.856, 1.314, 22.108], [6.943, 2.233, 18.149], [8.608, 6.891, 23.92], [5.106, 0.201, 22.395], [6.397, 7.889, 17.826], [1.63, 10.396, 20.287], [3.356, 4.037, 21.91], [3.282, 3.709, 19.827], [5.111, 6.372, 18.427], [1.604, 0.201, 22.393], [5.212, 5.184, 20.197], [5.106, 5.451, 22.396], [5.105, 9.331, 23.868], [8.604, 0.202, 22.395], [6.855, 4.036, 21.912], [3.274, 10.416, 18.438], [4.866, 1.207, 18.349], [1.604, 9.332, 23.866], [4.724, 5.9, 16.336], [8.526, 5.058, 20.317], [3.356, 9.286, 21.911], [10.356, 2.787, 23.496], [3.463, 8.951, 19.823], [1.605, 5.452, 22.396], [1.604, 6.891, 23.92], [10.324, 0.026, 18.531], [4.142, 4.769, 14.152], [6.39, 9.272, 16.749], [0.543, 8.976, 14.948], [1.492, 9.368, 16.347], [1.656, 4.983, 16.468], [4.265, 9.232, 14.573], [9.247, 6.154, 13.253], [3.922, 7.824, 13.581], [3.36, 8.214, 11.389], [5.339, 6.396, 14.263], [5.255, 3.03, 16.292], [6.778, 3.514, 16.873], [9.771, 3.521, 13.565], [5.394, 0.18, 16.677], [9.08, 0.372, 15.103], [9.698, 9.82, 12.874], [1.625, 5.181, 20.217], [1.393, 0.573, 16.607], [1.731, 6.435, 18.465], [2.74, 2.917, 14.811], [1.656, 8.936, 12.154], [8.536, 2.072, 14.25], [10.142, 2.694, 17.961], [9.547, 5.94, 15.816]]}, "structure_after_r2SCAN": {"cell_angstrom": [10.5, 10.5, 29.0], "elements": "O O Si O O O O O O O Si O O O Si Si O O Si Si O O Si Si O O Si O Si Si O Si Si Si Si Si O Si Si O Si O Si O O O O O Si O O O O O O Si O O O O O O O Si O O Si O O O O O Hf O O Hf O O O O O Hf Hf Hf O Hf O O O O Hf O O O Hf O O Hf Hf O O O O O O O Hf O O O Hf Hf Hf O O O O O O O O Hf O O O Hf Hf Hf O Hf O Hf O O Hf O O O O Hf Hf Hf O O O Ge O Ge O Ge O O Zr Zr O Ge O O O O O O Zr O O Zr O O", "tags": "010111010010110100001001011111000111000000000101000011110111110111111000211212212211112222212211112211211212211121122121221121121222211211221221111111111111111111111111", "positions_angstrom": [[8.918, 8.432, 8.258], [4.752, 2.706, 12.729], [9.775, 1.052, 7.025], [7.784, 10.042, 10.018], [9.997, 8.631, 10.6], [5.76, 0.844, 11.17], [4.837, 8.443, 7.856], [3.79, 7.673, 18.201], [6.283, 1.078, 8.472], [0.777, 1.049, 6.437], [9.785, 9.586, 14.442], [5.702, 6.305, 5.428], [0.638, 0.466, 10.964], [5.142, 6.664, 9.886], [7.134, 6.383, 6.3], [0.328, 9.545, 11.636], [3.78, 4.45, 5.173], [2.109, 9.531, 5.313], [1.842, 8.138, 6.154], [5.511, 2.351, 7.827], [8.777, 8.353, 14.808], [2.535, 3.349, 7.127], [4.111, 5.93, 5.824], [8.787, 3.378, 10.256], [6.579, 3.515, 7.604], [7.362, 6.11, 14.898], [0.462, 1.505, 9.782], [2.804, 6.426, 11.168], [8.825, 6.708, 14.644], [8.585, 8.646, 9.809], [4.159, 5.885, 7.448], [8.142, 3.76, 7.326], [2.794, 3.078, 8.696], [3.589, 3.587, 13.406], [2.076, 5.003, 11.08], [9.773, 4.914, 12.412], [8.94, 2.442, 6.725], [2.239, 0.499, 6.011], [9.228, 8.556, 6.668], [8.087, 7.658, 5.898], [5.133, 6.892, 8.291], [8.111, 5.044, 6.301], [3.501, 2.99, 5.862], [4.367, 2.756, 8.895], [4.866, 2.257, 6.352], [10.292, 2.815, 10.446], [2.849, 6.98, 5.505], [6.185, 6.295, 12.342], [3.508, 9.333, 8.186], [3.264, 0.193, 7.292], [6.653, 6.576, 7.843], [2.259, 8.384, 7.723], [7.668, 7.462, 10.417], [0.514, 5.239, 11.451], [2.584, 3.977, 12.231], [5.587, 1.344, 12.692], [0.204, 7.961, 6.211], [2.332, 4.338, 9.618], [7.758, 2.157, 10.382], [5.456, 8.624, 11.437], [4.709, 0.283, 13.565], [7.061, 1.664, 13.365], [8.663, 4.085, 8.837], [6.876, 0.86, 9.99], [3.354, 9.468, 9.77], [8.535, 4.404, 11.48], [6.195, 7.257, 11.047], [1.901, 1.827, 9.168], [1.837, 2.792, 19.794], [9.102, 10.183, 6.416], [2.8, 1.732, 5.08], [9.939, 0.973, 8.645], [10.72, 8.139, 23.373], [5.644, 10.542, 19.852], [8.518, 3.384, 15.766], [7.219, 2.891, 23.375], [9.096, 8.07, 19.635], [1.972, 4.184, 23.747], [3.72, 1.416, 21.986], [5.592, 7.955, 19.922], [10.718, 9.39, 21.789], [3.72, 2.89, 23.373], [7.249, 3.922, 19.768], [1.956, 1.237, 18.427], [3.573, 2.597, 17.887], [10.79, 9.086, 19.687], [8.97, 1.745, 23.8], [3.72, 6.667, 21.988], [7.221, 6.666, 21.987], [8.968, 9.434, 23.747], [8.97, 5.554, 22.274], [5.41, 2.78, 19.744], [10.72, 6.668, 21.984], [1.968, 1.743, 23.798], [3.827, 4.305, 16.15], [10.699, 5.449, 18.228], [8.971, 2.708, 19.94], [10.583, 4.044, 19.713], [3.72, 8.14, 23.374], [5.469, 1.744, 23.799], [1.947, 7.919, 19.943], [8.794, 10.599, 20.159], [10.719, 1.417, 21.987], [7.075, 4.974, 17.919], [6.083, 8.688, 15.077], [5.47, 6.994, 23.799], [9.036, 1.276, 18.519], [7.219, 9.389, 21.791], [10.719, 4.141, 21.793], [7.936, 10.14, 17.769], [7.372, 9.028, 19.63], [10.645, 4.516, 16.51], [7.221, 8.139, 23.374], [3.751, 5.148, 18.216], [1.217, 8.375, 17.55], [5.465, 4.184, 23.748], [8.966, 4.186, 23.749], [3.414, 9.166, 15.844], [7.22, 1.417, 21.987], [7.278, 2.376, 18.02], [8.972, 6.993, 23.8], [5.47, 0.303, 22.274], [6.717, 8.025, 17.697], [1.991, 10.502, 20.167], [3.719, 4.14, 21.789], [3.629, 3.827, 19.715], [5.446, 6.5, 18.322], [1.968, 0.304, 22.272], [5.565, 5.302, 20.088], [5.469, 5.554, 22.275], [5.469, 9.434, 23.748], [8.968, 0.305, 22.274], [7.219, 4.139, 21.791], [3.63, 10.549, 18.333], [5.216, 1.335, 18.236], [1.968, 9.434, 23.745], [4.995, 6.025, 16.255], [8.879, 5.174, 20.194], [3.72, 9.388, 21.79], [10.72, 2.89, 23.375], [3.804, 9.068, 19.705], [1.969, 5.554, 22.275], [1.968, 6.994, 23.799], [10.675, 0.178, 18.432], [4.294, 4.918, 14.093], [6.739, 9.4, 16.609], [0.751, 9.141, 14.894], [1.749, 9.507, 16.265], [1.969, 5.177, 16.388], [4.495, 9.372, 14.524], [9.385, 6.286, 13.18], [4.106, 7.962, 13.55], [3.433, 8.268, 11.385], [5.53, 6.528, 14.224], [5.569, 3.175, 16.165], [7.088, 3.663, 16.747], [9.972, 3.654, 13.488], [5.734, 0.306, 16.567], [9.263, 0.508, 15.083], [9.79, 9.902, 12.861], [1.981, 5.296, 20.106], [1.716, 0.719, 16.499], [2.065, 6.555, 18.366], [2.947, 3.04, 14.782], [1.709, 8.946, 12.152], [8.754, 2.18, 14.126], [10.469, 2.838, 17.829], [9.81, 6.051, 15.722]]}, "run_times": ["melt and quench of 2 cells with the learned potential PET-MAD, 64 runs (168 atoms): 2,109 to 6,136 s each on 4 vCPUs (AMD EPYC, Intel Xeon).", "r²SCAN relaxation, 128 runs (168 atoms): 109 to 1,569 s each on 16 vCPUs (AMD EPYC, Intel Xeon).", "HSE06 single point, 4 runs (168 atoms): 424 to 1,477 s each on 16 vCPUs (AMD EPYC, Intel Xeon)."]}